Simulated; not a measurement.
{"series": "Ti on C in 4H-SiC", "what_changes": "the dopant's concentration, and with it the shape of its ordered array", "about": "These values are gathered from the members' own records, and the series may have further members that aren't given here. A pair of members is compared in the methods that have both. The methods disagree on it if two put it in opposite orders, each by more than any stated margin, and it's otherwise too close to tell if one is within that margin. Signs are counted likewise. A percentage is null where the mean size is within the margin. Agreement between methods doesn't show that they're right.", "quantities": [{"quantity": "free electrons for each dopant, with holes negative", "methods_and_checks": ["Plane-wave PAW calculations in VASP 6.6.1 (our patched build) of ordered supercells with the undoped lattice, on r²SCAN's structures (with rVV10 in a layered host), with no spin–orbit coupling. Our own script unfolds their bands onto the host's."], "members": [{"member": "1.56% of the C sites (7.6×10²⁰ cm⁻³)", "note": "It takes the site C 2a, beside 4 Si (quasi-cubic). It lowers its site's symmetry to the point group m. In HSE06, r²SCAN, TASK and LAK other states lie between the host's edges, so the cell's own gap is narrower.", "HSE06": 0.0, "r²SCAN": 0.0, "TASK": 0.0, "LAK": 0.0}, {"member": "2.78% of the C sites (1.3×10²¹ cm⁻³)", "note": "It takes the site C 2a, beside 4 Si (quasi-cubic). It lowers its site's symmetry to the point group m. In r²SCAN, TASK and LAK a band edge isn't well defined. In HSE06 other states lie between the host's edges, so the cell's own gap is narrower.", "HSE06": 0.0, "r²SCAN": 0.0, "TASK": 0.0, "LAK": 0.0}, {"member": "6.25% of the C sites (3.0×10²¹ cm⁻³)", "note": "It takes the site C 2a, beside 4 Si (quasi-cubic). It lowers its site's symmetry to the point group m. The dopant's neighbours lie only 2.35 Å from the next dopant's, so this structure and its levels may be peculiar to this array. In HSE06, r²SCAN, TASK and LAK a band edge isn't well defined.", "HSE06": 0.0, "r²SCAN": 0.0, "TASK": 0.0, "LAK": 0.0}], "agreement": {"margin": 0.15, "all methods": {"on_each_member's_sign": {"agree": 0, "disagree": 0, "too_close_to_tell": 3}, "on_each_pair's_order": {"agree": 0, "disagree": 0, "too_close_to_tell": 3}}, "r²SCAN against HSE06": {"on_each_member's_sign": {"agree": 0, "disagree": 0, "too_close_to_tell": 3}, "on_each_pair's_order": {"agree": 0, "disagree": 0, "too_close_to_tell": 3}, "mean_difference": 0.0, "mean_absolute_difference_as_percent_of_the_mean_size": null, "mean_absolute_difference_in_changes_between_members_as_percent_of_their_mean_size": null}, "TASK against HSE06": {"on_each_member's_sign": {"agree": 0, "disagree": 0, "too_close_to_tell": 3}, "on_each_pair's_order": {"agree": 0, "disagree": 0, "too_close_to_tell": 3}, "mean_difference": 0.0, "mean_absolute_difference_as_percent_of_the_mean_size": null, "mean_absolute_difference_in_changes_between_members_as_percent_of_their_mean_size": null}, "LAK against HSE06": {"on_each_member's_sign": {"agree": 0, "disagree": 0, "too_close_to_tell": 3}, "on_each_pair's_order": {"agree": 0, "disagree": 0, "too_close_to_tell": 3}, "mean_difference": 0.0, "mean_absolute_difference_as_percent_of_the_mean_size": null, "mean_absolute_difference_in_changes_between_members_as_percent_of_their_mean_size": null}}}, {"quantity": "the gap between the cell's own filled and empty bands, at the undoped lattice, in eV", "methods_and_checks": ["Plane-wave PAW calculations in VASP 6.6.1 (our patched build) of ordered supercells with the undoped lattice, on r²SCAN's structures (with rVV10 in a layered host), with no spin–orbit coupling. Our own script unfolds their bands onto the host's. It's over the k-points that were run, and counts the dopant's own bands. It's negative where they overlap, and isn't given where the carriers are clearly free or a band is partly filled."], "members": [{"member": "1.56% of the C sites (7.6×10²⁰ cm⁻³)", "note": "It takes the site C 2a, beside 4 Si (quasi-cubic). It lowers its site's symmetry to the point group m. In HSE06, r²SCAN, TASK and LAK other states lie between the host's edges, so the cell's own gap is narrower.", "HSE06": 1.305, "r²SCAN": 0.803, "TASK": 0.969, "LAK": 1.005}, {"member": "2.78% of the C sites (1.3×10²¹ cm⁻³)", "note": "It takes the site C 2a, beside 4 Si (quasi-cubic). It lowers its site's symmetry to the point group m. In r²SCAN, TASK and LAK a band edge isn't well defined. In HSE06 other states lie between the host's edges, so the cell's own gap is narrower.", "HSE06": 1.235, "r²SCAN": 0.732, "TASK": 0.886, "LAK": 0.899}, {"member": "6.25% of the C sites (3.0×10²¹ cm⁻³)", "note": "It takes the site C 2a, beside 4 Si (quasi-cubic). It lowers its site's symmetry to the point group m. The dopant's neighbours lie only 2.35 Å from the next dopant's, so this structure and its levels may be peculiar to this array. In HSE06, r²SCAN, TASK and LAK a band edge isn't well defined.", "HSE06": 0.619, "r²SCAN": 0.15, "TASK": 0.247, "LAK": 0.27}], "agreement": {"margin": 0.01, "all methods": {"on_each_member's_sign": {"agree": 3, "disagree": 0}, "on_each_pair's_order": {"agree": 3, "disagree": 0}}, "r²SCAN against HSE06": {"on_each_member's_sign": {"agree": 3, "disagree": 0}, "on_each_pair's_order": {"agree": 3, "disagree": 0}, "mean_difference": -0.491, "mean_absolute_difference_as_percent_of_the_mean_size": 46.7, "mean_absolute_difference_in_changes_between_members_as_percent_of_their_mean_size": 5.0}, "TASK against HSE06": {"on_each_member's_sign": {"agree": 3, "disagree": 0}, "on_each_pair's_order": {"agree": 3, "disagree": 0}, "mean_difference": -0.352, "mean_absolute_difference_as_percent_of_the_mean_size": 33.5, "mean_absolute_difference_in_changes_between_members_as_percent_of_their_mean_size": 5.2}, "LAK against HSE06": {"on_each_member's_sign": {"agree": 3, "disagree": 0}, "on_each_pair's_order": {"agree": 3, "disagree": 0}, "mean_difference": -0.328, "mean_absolute_difference_as_percent_of_the_mean_size": 31.2, "mean_absolute_difference_in_changes_between_members_as_percent_of_their_mean_size": 7.1}}}, {"quantity": "the change in the gap between the host's band edges, at the undoped lattice, in eV", "methods_and_checks": ["Plane-wave PAW calculations in VASP 6.6.1 (our patched build) of ordered supercells with the undoped lattice, on r²SCAN's structures (with rVV10 in a layered host), with no spin–orbit coupling. Our own script unfolds their bands onto the host's. None of these functionals has the carriers' dynamical screening, which narrows a real doped crystal's gap, and only the hybrid has part of their exchange. The gap's narrowing by carriers missed our check: for Si in β-Ga₂O₃ and Zn in GaAs, HSE06 gave only about 12% of that inferred from measurements, and the meta-GGAs about 5%. For 11 isovalent dopants in tetrahedral hosts and In₂O₃, HSE06's change of gap, with the lattice free, always had the measured sign, and a median error of 0.02 eV, or 18% (15 to 34% in the meta-GGAs). It missed our check on the differences between one host's dopants. The array's shape matters. For 147 dopants in two shapes of cell, scaled to one concentration, r²SCAN's change of gap differed by a median of 0.012 eV (28% of it), and for one in ten by over 0.04 eV, or more than its own size. The edges are the host's own, at Γ and at M, and each is the mean of any states that the dopant splits, at one k-point of the cell. Its own states, a split-off one or another valley may lie further into the gap."], "members": [{"member": "1.56% of the C sites (7.6×10²⁰ cm⁻³)", "note": "It takes the site C 2a, beside 4 Si (quasi-cubic). It lowers its site's symmetry to the point group m. In HSE06, r²SCAN, TASK and LAK other states lie between the host's edges, so the cell's own gap is narrower.", "HSE06": 0.157, "r²SCAN": 0.151, "TASK": 0.152, "LAK": 0.129}, {"member": "2.78% of the C sites (1.3×10²¹ cm⁻³)", "note": "It takes the site C 2a, beside 4 Si (quasi-cubic). It lowers its site's symmetry to the point group m. In r²SCAN, TASK and LAK a band edge isn't well defined. In HSE06 other states lie between the host's edges, so the cell's own gap is narrower.", "HSE06": 0.146}, {"member": "6.25% of the C sites (3.0×10²¹ cm⁻³)", "note": "It takes the site C 2a, beside 4 Si (quasi-cubic). It lowers its site's symmetry to the point group m. The dopant's neighbours lie only 2.35 Å from the next dopant's, so this structure and its levels may be peculiar to this array. In HSE06, r²SCAN, TASK and LAK a band edge isn't well defined."}]}, {"quantity": "the change in the gap once the lattice is free, in eV", "methods_and_checks": ["Plane-wave PAW calculations in VASP 6.6.1 (our patched build) of ordered supercells with the undoped lattice, on r²SCAN's structures (with rVV10 in a layered host), with no spin–orbit coupling. Our own script unfolds their bands onto the host's. None of these functionals has the carriers' dynamical screening, which narrows a real doped crystal's gap, and only the hybrid has part of their exchange. The gap's narrowing by carriers missed our check: for Si in β-Ga₂O₃ and Zn in GaAs, HSE06 gave only about 12% of that inferred from measurements, and the meta-GGAs about 5%. For 11 isovalent dopants in tetrahedral hosts and In₂O₃, HSE06's change of gap, with the lattice free, always had the measured sign, and a median error of 0.02 eV, or 18% (15 to 34% in the meta-GGAs). It missed our check on the differences between one host's dopants. The array's shape matters. For 147 dopants in two shapes of cell, scaled to one concentration, r²SCAN's change of gap differed by a median of 0.012 eV (28% of it), and for one in ten by over 0.04 eV, or more than its own size. The edges are the host's own, at Γ and at M, and each is the mean of any states that the dopant splits, at one k-point of the cell. Its own states, a split-off one or another valley may lie further into the gap. To that is added the undoped host's change of gap, in r²SCAN, under the strain that would free the doped cell."], "members": [{"member": "1.56% of the C sites (7.6×10²⁰ cm⁻³)", "note": "It takes the site C 2a, beside 4 Si (quasi-cubic). It lowers its site's symmetry to the point group m. In HSE06, r²SCAN, TASK and LAK other states lie between the host's edges, so the cell's own gap is narrower.", "HSE06": 0.135, "r²SCAN": 0.128, "TASK": 0.129, "LAK": 0.106}, {"member": "2.78% of the C sites (1.3×10²¹ cm⁻³)", "note": "It takes the site C 2a, beside 4 Si (quasi-cubic). It lowers its site's symmetry to the point group m. In r²SCAN, TASK and LAK a band edge isn't well defined. In HSE06 other states lie between the host's edges, so the cell's own gap is narrower.", "HSE06": 0.098}, {"member": "6.25% of the C sites (3.0×10²¹ cm⁻³)", "note": "It takes the site C 2a, beside 4 Si (quasi-cubic). It lowers its site's symmetry to the point group m. The dopant's neighbours lie only 2.35 Å from the next dopant's, so this structure and its levels may be peculiar to this array. In HSE06, r²SCAN, TASK and LAK a band edge isn't well defined."}]}, {"quantity": "the lattice's mean linear strain over the dopants' density, in Å³", "methods_and_checks": ["r²SCAN in VASP 6.6.1 (our patched build): the stress of an ordered supercell, relaxed at the undoped lattice, over the host's stiffness. Against measured lattices, for 17 dopants in Si, Ge, diamond, GaAs, GaSb and two oxides, the median error in the strain over the dopants' density was 0.25 Å³, or 9%, with every sign right, which passed our check. In those oxides, Nb's in SrTiO₃ was 1% too large, and Sn's in In₂O₃ 37% too small. It has no layered host."], "members": [{"member": "1.56% of the C sites (7.6×10²⁰ cm⁻³)", "note": "It takes the site C 2a, beside 4 Si (quasi-cubic). It lowers its site's symmetry to the point group m. In HSE06, r²SCAN, TASK and LAK other states lie between the host's edges, so the cell's own gap is narrower.", "r²SCAN": 4.6}, {"member": "2.78% of the C sites (1.3×10²¹ cm⁻³)", "note": "It takes the site C 2a, beside 4 Si (quasi-cubic). It lowers its site's symmetry to the point group m. In r²SCAN, TASK and LAK a band edge isn't well defined. In HSE06 other states lie between the host's edges, so the cell's own gap is narrower.", "r²SCAN": 4.57}, {"member": "6.25% of the C sites (3.0×10²¹ cm⁻³)", "note": "It takes the site C 2a, beside 4 Si (quasi-cubic). It lowers its site's symmetry to the point group m. The dopant's neighbours lie only 2.35 Å from the next dopant's, so this structure and its levels may be peculiar to this array. In HSE06, r²SCAN, TASK and LAK a band edge isn't well defined.", "r²SCAN": 4.53}]}]}